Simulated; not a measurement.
{"material": "amorphous As₈Sb₈Te₈₄", "family": "selector and phase-change alloys", "design": {"base": "Te", "second": "As", "second_percent": 8, "third": "Sb", "third_percent": 8, "fourth": null, "fourth_percent": 0}, "nominal_atomic_percent": {"As": 8.0, "Sb": 8.0, "Te": 84.0}, "method": "One cell of this glass, which learned potentials quenched from the melt and DFT then relaxed. One cell's values scatter about the glass's. The melts were cooled under a load, which was chosen to bring six trial glasses near their measured densities. So fast a quench leaves more disorder than a real glass has, and the composition may really crystallise or unmix. VASP then calculated the cells in r²SCAN+rVV10 at one k-point, without spin. A cell counts as relaxed if no force is over 0.15 eV/Å. A learned potential proposes how the ions follow a strain or a field, and directions in which it slides are pinned. That can leave one cell's modulus a fifth too high. The moduli are Voigt's averages, an upper bound. Neighbours are counted within 0.4 Å of the sum of their covalent radii but not across four-membered rings, and their means are over the atoms. The mean bond length averages each kind of bond's median. The formation energy is from the elements' crystals and molecules, whose runs had their own cutoff and k-meshes, with no correction. The electrons' responses are plain r²SCAN's. The spectrum is of independent electrons on a finer mesh, with the empty bands raised by HSE06's shift. Tauc's line is fitted where α is 100,000 to 400,000 per cm. The index is at 1550 nm, from that spectrum alone. The index leaves out the defects' absorption, below the Tauc gap or under 0.25 eV in r²SCAN. A nearly gapless cell's index can be a fifth from the others'.", "check_against_measurements": {"summary": "Against measurements on chalcogenide films and glasses, this method's mean error, and its root-mean-square error in a change, were: density 3% low and 4% (32 cases, and 1 with no value); Young's modulus 14% low and 20% (32 cases); index 7% high and 11% (18 cases); dielectric constant κ 4% high and 24% (8 cases, and 2 with no value); Tauc gap 22% low and 29% (27 cases). Over amorphous materials of all sorts, they were 1% high and 2% for 50 bond lengths, and 1% high and 13% for 53 coordination numbers. Between like materials the Tauc gap did no better than predicting no change. There were too few cases to judge dielectric constant κ. No formation energy or thermal conductivity was compared.", "properties": {"density": {"bar": "met", "least_change_taken_as_resolved": "10%"}, "Young's modulus": {"bar": "missed, with an error in a change of 20%, against a bar of 13% and 44% for predicting no change", "least_change_taken_as_resolved": "22%"}, "refractive index": {"bar": "missed, with an error in a change of 11%, against a bar of 3.5% and 22% for predicting no change", "least_change_taken_as_resolved": "13%"}, "mean bond length": {"bar": "missed, with an error in a change of 2.7% among films, against a bar of 2% and 22% for predicting no change", "least_change_taken_as_resolved": "4%"}, "mean coordination number": {"bar": "missed, with an error in a change of 13% (15% among films), against a bar of 10% and 69% for predicting no change", "least_change_taken_as_resolved": "17%"}}, "failed": {"Tauc gap, between like materials": "an error in a change of 29%, against a bar of 9% and 24% for predicting no change"}}, "atoms_in_the_cell": {"As": 8, "Sb": 8, "Te": 84}, "density_g_per_cm3": 5.726, "youngs_modulus_gpa": 20.544, "mean_coordination": 2.46, "mean_bond_length_angstrom": 2.838, "formation_energy_ev_per_atom": 0.095, "bulk_modulus_gpa": 16.06, "shear_modulus_gpa": 7.983, "failures": [], "structure_from_the_learned_potential": {"cubic_cell_side_angstrom": 15.052, "positions_angstrom": {"As": [[14.013, 10.31, 5.263], [12.91, 13.183, 3.945], [7.21, 10.325, 13.058], [9.889, 12.567, 11.418], [0.853, 5.753, 6.375], [4.879, 13.577, 12.267], [3.644, 1.697, 0.656], [1.123, 7.171, 13.338]], "Sb": [[6.181, 10.167, 4.891], [8.658, 0.825, 5.763], [9.649, 8.094, 1.798], [5.74, 7.423, 1.699], [1.741, 13.348, 1.298], [9.398, 5.254, 6.635], [12.624, 2.216, 13.182], [1.839, 11.307, 12.76]], "Te": [[10.889, 5.079, 0.901], [8.347, 3.149, 13.073], [10.153, 11.414, 13.775], [10.794, 4.238, 12.373], [13.759, 12.131, 7.39], [0.357, 0.234, 6.451], [12.518, 5.583, 8.812], [13.624, 13.522, 13.243], [0.891, 2.185, 12.232], [9.526, 12.841, 2.714], [2.671, 14.07, 7.455], [10.758, 2.685, 6.708], [12.349, 0.563, 9.994], [12.629, 10.725, 9.713], [0.106, 4.424, 3.083], [12.646, 7.991, 6.003], [8.338, 5.115, 9.26], [10.688, 0.532, 14.431], [3.552, 10.976, 2.094], [9.523, 8.226, 10.868], [11.653, 9.309, 12.243], [10.552, 13.867, 6.447], [12.663, 0.64, 4.678], [3.606, 12.122, 4.637], [4.531, 7.992, 4.184], [4.432, 6.192, 8.187], [2.759, 5.744, 11.862], [7.446, 11.712, 10.835], [12.112, 9.484, 1.0], [14.956, 7.988, 3.801], [3.57, 8.959, 14.363], [2.597, 7.751, 9.669], [14.694, 11.47, 14.91], [9.121, 15.011, 12.152], [6.258, 6.295, 12.688], [0.467, 12.844, 4.012], [0.191, 13.002, 11.054], [7.304, 1.199, 2.403], [3.09, 1.413, 10.598], [13.799, 5.915, 12.953], [13.917, 4.254, 5.591], [7.037, 13.908, 3.925], [10.649, 2.828, 9.611], [14.968, 0.645, 0.761], [3.3, 3.398, 5.44], [12.226, 13.1, 1.478], [1.376, 9.205, 1.532], [7.848, 0.814, 9.031], [4.957, 10.275, 7.451], [7.425, 9.834, 1.635], [2.056, 4.022, 7.975], [7.76, 5.907, 3.21], [14.567, 7.367, 8.088], [5.65, 12.08, 14.281], [8.187, 4.183, 0.826], [10.524, 9.873, 8.065], [13.526, 7.114, 0.758], [1.266, 11.472, 8.258], [5.174, 8.851, 11.969], [6.951, 4.298, 5.586], [2.68, 14.305, 13.638], [1.301, 9.431, 5.962], [4.714, 3.51, 2.355], [14.626, 1.676, 8.76], [14.426, 4.314, 10.592], [5.853, 1.26, 14.202], [2.085, 3.936, 14.167], [12.602, 2.856, 0.928], [1.248, 1.88, 2.924], [6.441, 8.184, 8.577], [3.896, 11.672, 10.685], [6.131, 13.892, 8.067], [10.392, 9.294, 4.235], [8.792, 7.12, 13.376], [8.331, 8.42, 6.013], [8.608, 12.135, 7.649], [3.1, 5.609, 1.565], [6.26, 3.092, 8.295], [0.456, 9.051, 11.617], [8.483, 13.49, 0.239], [5.124, 2.669, 11.876], [3.936, 14.834, 2.532], [4.695, 1.108, 6.448], [10.052, 1.521, 3.359]]}}, "structure_relaxed_by_dft": {"cubic_cell_side_angstrom": 15.276, "positions_angstrom": {"As": [[14.541, 10.6, 5.397], [12.991, 13.195, 4.094], [7.71, 10.082, 13.211], [10.024, 12.408, 11.209], [0.793, 5.733, 6.466], [4.93, 13.836, 12.727], [3.684, 1.861, 0.824], [1.254, 7.186, 13.443]], "Sb": [[6.15, 10.541, 5.212], [8.721, 0.93, 5.868], [10.217, 8.525, 2.304], [5.993, 7.648, 1.982], [1.917, 13.359, 1.378], [9.283, 5.722, 6.541], [12.717, 1.92, 12.604], [1.852, 11.423, 12.879]], "Te": [[10.96, 5.059, 0.562], [8.46, 3.141, 13.062], [10.382, 11.36, 13.618], [10.868, 4.189, 12.248], [14.151, 12.325, 7.627], [0.383, 0.169, 6.635], [12.821, 5.318, 8.796], [13.833, 13.551, 13.595], [1.023, 2.363, 12.863], [9.531, 13.098, 2.564], [2.742, 14.41, 7.732], [10.674, 2.922, 6.435], [12.24, 0.643, 9.983], [13.243, 10.911, 10.024], [15.134, 4.237, 2.919], [12.685, 8.3, 6.32], [8.501, 5.419, 9.278], [11.024, 0.856, 14.607], [3.644, 11.132, 2.204], [10.297, 7.819, 10.896], [12.061, 9.264, 12.491], [10.432, 14.19, 6.862], [12.672, 0.29, 5.191], [3.709, 12.297, 4.784], [4.704, 8.26, 4.363], [4.354, 6.25, 8.053], [2.94, 5.854, 11.883], [7.905, 10.894, 10.72], [12.455, 9.956, 1.278], [0.344, 8.099, 4.016], [3.696, 9.375, 14.566], [2.654, 7.77, 9.714], [15.121, 11.572, 0.014], [8.82, 14.628, 12.031], [6.223, 6.464, 12.718], [0.353, 12.896, 4.164], [0.027, 13.141, 11.259], [7.479, 1.324, 2.228], [2.911, 1.327, 10.968], [14.141, 5.952, 13.156], [13.985, 4.466, 5.45], [6.544, 14.139, 3.193], [10.579, 3.095, 9.402], [14.836, 0.33, 0.91], [3.033, 3.345, 5.588], [12.423, 13.871, 1.625], [1.225, 9.272, 1.568], [7.938, 1.222, 9.113], [4.963, 10.353, 7.755], [8.301, 10.463, 1.671], [1.79, 3.879, 8.131], [7.938, 5.898, 3.156], [14.764, 7.281, 8.236], [6.059, 12.313, 14.56], [8.358, 4.236, 0.492], [11.309, 9.574, 8.407], [14.007, 7.666, 0.825], [1.455, 11.846, 8.511], [5.23, 9.078, 12.206], [6.895, 4.648, 5.508], [2.665, 14.365, 14.016], [1.49, 9.553, 6.174], [4.636, 3.576, 2.622], [14.787, 1.811, 8.732], [14.589, 4.239, 10.926], [5.867, 1.381, 14.582], [2.48, 4.129, 14.441], [12.629, 2.678, 0.707], [0.76, 1.585, 3.111], [6.415, 8.103, 8.663], [4.068, 11.966, 11.05], [6.114, 14.358, 8.728], [10.523, 9.838, 4.776], [8.82, 7.455, 13.36], [8.411, 8.713, 6.468], [8.071, 12.678, 7.643], [3.63, 5.96, 1.637], [6.136, 3.344, 8.382], [0.533, 9.082, 11.741], [8.468, 13.809, 14.689], [5.105, 2.511, 12.058], [3.899, 0.046, 2.918], [4.716, 1.345, 6.696], [10.093, 0.802, 3.282]]}}, "run_times": ["melt and quench on a learned NEP in LAMMPS, and an anneal on PET-MAD-S 1.6, 6 runs (100 atoms): 875 to 1,224 s each on 4 vCPUs (AMD EPYC).", "r²SCAN+rVV10 relaxation in VASP, 6 runs (100 atoms): 1,077 to 3,352 s each on 16 vCPUs (AMD EPYC, Intel Xeon).", "a step, with no result, 4 runs: 122 to 296 s each on 16 vCPUs (AMD EPYC, Intel Xeon).", "r²SCAN+rVV10 elastic constants in VASP, 6 runs (100 atoms): 1,650 to 3,064 s each on 16 vCPUs (AMD EPYC, Intel Xeon).", "HSE06 levels in VASP, 4 runs (100 atoms): 187 to 453 s each on 16 vCPUs (AMD EPYC, Intel Xeon).", "r²SCAN optical spectrum in VASP, 4 runs (100 atoms): 390 to 988 s each on 16 vCPUs (AMD EPYC)."]}